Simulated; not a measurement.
{"formula": "Sr5InGa2", "space_group": "I4/mcm", "property": "magnetic ground state among collinear orders", "method": {"name": "r²SCAN", "program": "dft", "known_error": "On metals with no moment on V to Ni or in an f shell in our tests, it told rightly whether a magnet has a net moment or is an antiferromagnet in 4 of 7, gave moments to 7 of 18 that have no magnetic order, and made weak magnets' moments several times too large. Its competing phases and elements may have used any of our builds. Put on one zero, their energies agreed within 0.13 meV per atom in nine of ten, but about one magnetic run in fifty ended in another state."}, "notes": ["The moments are spins alone, and a site's is that within a sphere whose radius is about 0.4 of its atom's shortest bond.", "The polarisation is averaged over about 0.1 eV."], "caution": "Some of these results are doubtful; see the notes after them.", "values": {"magnetic_order": "ferromagnetic", "kind_of_order_is_decided_in_this_method": true, "net_moment_μB_per_formula_unit": 0.39, "magnetisation_T": 0.016, "site_moments_μB": {"In": -0.17}, "spin_polarisation_at_fermi_level_percent": 42, "list_of_orders": [{"order": "parallel spins", "energy_meV_per_magnetic_atom": 0}, {"order": "no moments", "energy_meV_per_magnetic_atom": 26}]}, "structure": {"cell": {"a": 8.474, "c": 16.387}, "sites": [["Sr", "4c", 0, 0, 0], ["Sr", "16l", 0.179, 0.679, 0.1412], ["In", "4a", 0, 0, 0.25], ["Ga", "8h", 0.3976, 0.8976, 0]], "relaxed_in": "r²SCAN", "starting_structure": "a calculated one from the Alexandria database"}, "ground_state": {"method": "r²SCAN", "program": "dft", "energy_above_hull_meV_per_atom": 0}, "notes_on_the_results": {"notes": ["By their coarse meshes of k-points, the list's energies can be several meV off.", "DFT often gives a metal weak moments that the real one lacks, so this one's may not be real.", "This is the lowest state found from eight collinear starts. The list's distances and energies, per In, are from rougher runs with fewer k-points, on the structure relaxed from parallel spins. With the two compared states relaxed and with the full k-points, the best other state lies 23 meV per In higher."]}}